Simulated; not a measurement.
{"material": "amorphous Ge₁₁Ga₈Se₈₁", "nominal_atomic_percent": {"Ga": 8.0, "Ge": 11.0, "Se": 81.0}, "how_its_cells_were_made": "A learned potential (a NEP) cooled 6 melts of about 100 atoms (starting temperature 1200 K) at 0.7 K/ps, under 0.3 GPa, and another, PET-MAD, annealed them. VASP, in r²SCAN+rVV10 without spin, then relaxed each glass's atoms and volume at 0 K. The melts were cooled under a load, which was chosen to bring six trial glasses near their measured densities. So fast a quench leaves more disorder than a real glass has, and the composition may really crystallise or unmix.", "cell": "Number 4 of 6. One cell's values scatter about the glass's.", "atoms_in_the_cell": {"Ga": 8, "Ge": 11, "Se": 81}, "structure": {"method": "A learned potential's quench, last relaxed in r²SCAN+rVV10 by our DFT code.", "cubic_cell_side_angstrom": 14.572, "positions_angstrom": {"Ga": [[12.66, 7.27, 10.32], [0.83, 4.55, 9.93], [1.53, 11.97, 4.09], [11.01, 5.02, 12.37], [12.35, 6.95, 4.14], [12.94, 10.67, 4.37], [13.9, 1.93, 7.84], [12.11, 13.19, 8.08]], "Ge": [[13.54, 14.49, 4.94], [11.77, 3.67, 9.81], [10.87, 10.1, 9.28], [6.65, 5.71, 5.25], [4.83, 14.45, 10.75], [10.26, 8.92, 2.76], [2.75, 2.25, 9.21], [6.93, 13.2, 13.47], [13.2, 3.74, 4.9], [1.67, 7.78, 10.91], [12.4, 12.47, 11.44]], "Se": [[5.37, 2.78, 2.05], [8.98, 3.16, 3.88], [10.66, 7.8, 9.06], [4.66, 13.17, 12.72], [13.22, 1.35, 1.57], [12.4, 6.93, 12.63], [14.24, 14.14, 7.22], [7.15, 4.29, 11.73], [3.02, 2.55, 1.99], [12.72, 10.9, 8.08], [6.37, 0.7, 4.99], [11.53, 2.22, 8.0], [3.62, 7.5, 9.56], [10.86, 4.02, 1.18], [8.19, 10.86, 11.08], [0.1, 12.46, 14.17], [3.06, 11.31, 0.71], [5.83, 10.14, 8.36], [0.37, 10.52, 5.57], [10.45, 13.51, 6.38], [7.26, 14.35, 0.94], [5.3, 4.54, 13.22], [6.4, 1.9, 0.15], [0.56, 3.52, 13.87], [8.36, 12.16, 4.19], [11.14, 10.47, 11.63], [0.5, 3.26, 6.24], [7.91, 8.6, 3.04], [13.02, 10.81, 1.97], [7.56, 10.99, 13.7], [11.38, 7.06, 1.93], [3.19, 13.54, 1.48], [0.07, 11.95, 10.67], [3.97, 2.03, 11.24], [2.46, 4.35, 0.61], [4.8, 13.26, 3.15], [12.5, 13.29, 13.67], [3.77, 12.04, 4.91], [0.28, 1.31, 14.38], [7.18, 10.82, 2.65], [14.55, 8.54, 9.49], [11.47, 14.18, 10.13], [7.07, 14.41, 9.93], [5.86, 6.23, 0.19], [1.89, 9.44, 12.6], [1.63, 10.34, 2.3], [5.0, 4.01, 5.58], [9.36, 4.71, 14.1], [14.17, 4.58, 2.88], [8.09, 0.16, 12.01], [8.85, 11.16, 8.63], [0.15, 6.69, 3.79], [11.24, 9.05, 5.01], [1.6, 5.65, 11.9], [11.15, 1.71, 0.59], [12.0, 1.71, 4.53], [5.98, 4.52, 9.69], [0.77, 14.2, 3.5], [5.87, 10.75, 10.64], [11.74, 12.92, 4.5], [13.35, 5.32, 8.93], [11.63, 5.29, 5.69], [3.23, 5.13, 4.49], [1.15, 13.31, 12.25], [5.24, 8.26, 13.85], [6.72, 6.51, 8.69], [8.23, 5.83, 7.03], [6.95, 13.17, 5.82], [5.5, 7.8, 4.92], [10.66, 10.95, 1.65], [12.34, 2.98, 11.98], [9.83, 4.87, 10.22], [3.35, 7.13, 5.67], [0.48, 2.04, 10.05], [3.5, 0.65, 7.63], [7.89, 5.26, 3.27], [3.58, 9.49, 8.3], [2.74, 4.43, 8.4], [8.03, 2.25, 5.78], [3.39, 13.43, 9.15], [2.88, 8.19, 14.3]]}}, "density": {"method": "The volume that VASP's r²SCAN+rVV10 gave after the learned potential's quench.", "known_error": "It was about 4% under the measured density in 32 chalcogenide glasses and films.", "g_per_cm3": 4.16}, "thermal_conductivity": {"method": "Calculated by the harmonic theory of Allen and Feldman, in r²SCAN+rVV10 without spin, by our plane-wave PAW DFT code. That relaxed the cell's atoms again at its volume, to 0.003 eV/Å, and found its force constants by perturbation theory, at 420 eV and Γ. They were interpolated to 4×4×4 wavevectors. The long-ranged forces of the Born charges are left out in this cell, where the filled and empty levels at that k-point, which may be a defect's, lie within 0.5 eV, and the levels there are smeared by 0.05 eV. A mode's diffusivity sums its couplings to the others by the heat flux, and we gave that sum's delta function a Gaussian's standard deviation of 0.37 meV, which is four spacings of the lower half of the modes. The modes have Bose–Einstein statistics, and the structure is frozen at every temperature. Anharmonicity, the long free paths of sound waves, any electrons' heat and a film's interfaces are left out.", "known_error": "It usually reads low, and it failed its check on changes. For about 35 chalcogenide glasses and films at room temperature, it gave a median of about 0.75 of the measured value, and 0.6 to 1.15 for eight in ten. Most bulk selenides read about 0.7, as did Ge₂Sb₂Te₅, the best-measured film, while one laboratory's films and two Te-rich glasses mostly read high. It followed the changes among bulk Ge–Ga–Se glasses, but among like tellurides it did worse than assuming none. Other temperatures are unchecked, and many such glasses soften or crystallise below 600 K.", "at_300_k_w_per_m_k": 0.125, "along_x_y_and_z_at_300_k_w_per_m_k": [0.128, 0.147, 0.102], "by_temperature_w_per_m_k": {"100 K": 0.115, "150 K": 0.121, "200 K": 0.123, "250 K": 0.125, "300 K": 0.125, "400 K": 0.126, "500 K": 0.127, "600 K": 0.127}}, "run_times": ["r²SCAN+rVV10 relaxation, perturbation theory and Allen–Feldman sums in our DFT code (100 atoms): 2,841 s on 16 vCPUs (AMD EPYC)."]}